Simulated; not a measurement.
{"material": "amorphous Ta₇₉Ti₂₁ oxide", "family": "optical oxide films and glasses", "design": {"base": "Ta", "second": "Ti", "second_percent": 21, "third": null, "third_percent": 0, "fourth": null, "fourth_percent": 0}, "nominal_atomic_percent": {"O": 70.54, "Ta": 23.27, "Ti": 6.19}, "method": "One cell of this glass, which learned potentials quenched from the melt and DFT then relaxed. One cell's values scatter about the glass's. Springs kept the hot anions from pairing. So fast a quench leaves more disorder than a real glass has, and the composition may really crystallise or unmix. VASP then calculated the cells in r²SCAN+rVV10 at one k-point, without spin. A cell counts as relaxed if no force is over 0.15 eV/Å. A learned potential proposes how the ions follow a strain or a field, and directions in which it slides are pinned. That can leave one cell's modulus a fifth too high. The moduli are Voigt's averages, an upper bound. Neighbours are counted within 1.32 times the cation's usual distance to its three nearest anions, and their means are over the cations. The mean bond length averages each kind of bond's median. The formation energy is from the elements' crystals and molecules, whose runs had their own cutoff and k-meshes, with no correction. The electrons' responses are plain r²SCAN's. The spectrum is of independent electrons on a finer mesh, with the empty bands raised by HSE06's shift. Tauc's line is fitted where α is 30,000 to 200,000 per cm, and no gap is given where it ends well below the cells' lowest transitions. The index is at 633 nm, from ε∞ in a finite field, with that spectrum's dispersion.", "check_against_measurements": {"summary": "Against measurements on dense films and bulk glasses of oxides and oxynitrides, this method's mean error, and its root-mean-square error in a change, were: density 1% low and 5% (45 cases); Young's modulus 18% low and 21% (29 cases); index 1% high and 3% (34 cases); dielectric constant κ 3% low and 37% (76 cases); Tauc gap 13% low and 23% (31 cases, and 1 with no value). Over amorphous materials of all sorts, they were 1% high and 2% for 50 bond lengths, and 1% high and 13% for 53 coordination numbers. No formation energy or thermal conductivity was compared.", "properties": {"density": {"bar": "met", "least_change_taken_as_resolved": "12%"}, "Young's modulus": {"bar": "missed, with an error in a change of 21% (23% among films), against a bar of 11% and 64% for predicting no change", "least_change_taken_as_resolved": "26%"}, "refractive index": {"bar": "missed, with an error in a change of 4.1% among films, against a bar of 3.5% and 19% for predicting no change", "least_change_taken_as_resolved": "7%"}, "dielectric constant κ": {"bar": "missed, with an error in a change of 37% (45% among films), against a bar of 15% and 90% for predicting no change", "least_change_taken_as_resolved": "57%"}, "Tauc gap": {"bar": "missed, with an error in a change of 23%, against a bar of 9% and 39% for predicting no change", "least_change_taken_as_resolved": "26%"}, "mean bond length": {"bar": "missed, with an error in a change of 2.7% among films, against a bar of 2% and 22% for predicting no change", "least_change_taken_as_resolved": "4%"}, "mean coordination number": {"bar": "missed, with an error in a change of 13% (15% among films), against a bar of 10% and 69% for predicting no change", "least_change_taken_as_resolved": "17%"}}}, "atoms_in_the_cell": {"O": 72, "Ta": 24, "Ti": 6}, "density_g_per_cm3": 6.911, "youngs_modulus_gpa": 100.963, "mean_coordination": 5.633, "mean_bond_length_angstrom": 1.953, "formation_energy_ev_per_atom": -3.063, "static_dielectric_constant": 18.752, "refractive_index": 2.149, "tauc_gap_ev": 4.384, "bulk_modulus_gpa": 74.901, "shear_modulus_gpa": 39.583, "electronic_dielectric_constant": 4.414, "hse06_gap_between_levels_at_gamma_ev": 4.361, "failures": [], "structure_from_the_learned_potential": {"cubic_cell_side_angstrom": 11.175, "positions_angstrom": {"O": [[3.312, 6.106, 8.905], [3.29, 8.377, 11.057], [8.238, 1.238, 4.657], [1.339, 11.098, 7.309], [7.574, 5.694, 1.585], [1.074, 8.647, 10.292], [4.619, 2.03, 9.943], [10.741, 1.987, 3.487], [3.744, 9.803, 6.461], [8.872, 8.233, 8.528], [10.56, 5.688, 1.239], [8.783, 0.084, 7.225], [10.379, 10.22, 9.104], [9.765, 3.411, 8.674], [4.496, 1.293, 1.306], [9.021, 8.036, 2.37], [0.014, 10.557, 0.397], [10.297, 4.803, 6.088], [7.074, 0.392, 2.637], [3.094, 1.506, 7.718], [7.788, 9.242, 4.029], [2.665, 8.756, 8.415], [3.653, 7.607, 2.941], [9.922, 8.02, 10.955], [1.853, 8.625, 5.049], [4.611, 3.734, 8.037], [9.365, 1.458, 0.78], [8.238, 10.092, 0.315], [6.207, 8.135, 7.852], [1.635, 2.854, 5.57], [9.511, 10.728, 2.639], [7.842, 6.69, 10.513], [6.447, 10.415, 5.862], [1.332, 8.682, 1.984], [7.694, 4.92, 4.305], [8.243, 3.061, 2.402], [5.501, 7.8, 4.856], [10.996, 3.581, 11.05], [10.19, 9.747, 5.474], [2.714, 11.1, 10.066], [3.202, 2.421, 3.11], [5.78, 3.908, 1.099], [5.553, 1.709, 6.204], [9.03, 5.715, 8.003], [8.774, 7.093, 5.589], [10.994, 7.375, 3.888], [5.972, 5.687, 9.302], [1.959, 6.013, 0.291], [3.839, 7.156, 6.588], [1.066, 3.632, 8.068], [9.232, 1.238, 9.564], [8.212, 3.264, 6.452], [1.131, 3.961, 2.595], [0.265, 6.452, 9.191], [2.026, 0.586, 1.193], [10.745, 1.458, 7.021], [1.196, 6.222, 6.866], [6.749, 5.783, 6.989], [7.037, 2.007, 8.446], [7.901, 3.989, 10.674], [4.536, 4.935, 5.845], [5.233, 5.361, 3.283], [4.794, 11.164, 3.954], [4.94, 11.091, 8.355], [1.813, 0.525, 3.829], [2.397, 3.265, 0.216], [2.379, 6.077, 4.274], [5.968, 2.602, 3.791], [3.578, 9.966, 1.709], [5.105, 6.578, 0.568], [0.254, 8.67, 7.444], [6.174, 8.897, 1.685]], "Ta": [[1.433, 2.448, 3.767], [11.044, 5.088, 7.802], [9.163, 6.788, 0.977], [9.42, 8.353, 4.438], [5.2, 1.868, 8.113], [9.081, 1.392, 2.928], [9.364, 2.895, 10.599], [6.417, 5.303, 0.034], [5.425, 8.962, 6.316], [7.768, 9.891, 2.208], [4.485, 8.183, 1.41], [6.334, 0.895, 4.715], [3.1, 10.666, 8.184], [7.605, 6.903, 8.571], [4.727, 5.526, 7.706], [3.431, 0.498, 2.788], [4.257, 6.268, 4.547], [1.991, 7.905, 6.779], [1.772, 9.817, 0.576], [8.352, 5.126, 6.01], [8.82, 1.944, 7.675], [10.585, 10.55, 7.183], [6.656, 4.033, 2.86], [3.267, 1.642, 11.166]], "Ti": [[9.639, 10.987, 10.84], [2.233, 7.073, 10.075], [10.633, 8.266, 9.312], [1.567, 7.613, 3.555], [1.072, 4.489, 0.891], [1.399, 2.073, 7.161]]}}, "structure_relaxed_by_dft": {"cubic_cell_side_angstrom": 11.158, "positions_angstrom": {"O": [[3.307, 6.091, 8.891], [3.289, 8.389, 11.023], [8.25, 1.225, 4.658], [1.335, 11.089, 7.327], [7.535, 5.685, 1.59], [1.064, 8.639, 10.28], [4.631, 1.994, 9.939], [10.73, 2.004, 3.481], [3.696, 9.791, 6.446], [8.857, 8.235, 8.502], [10.525, 5.656, 1.224], [8.756, 0.074, 7.229], [10.363, 10.2, 9.095], [9.753, 3.426, 8.655], [4.503, 1.284, 1.324], [8.98, 8.033, 2.359], [0.022, 10.561, 0.389], [10.297, 4.798, 6.076], [7.067, 0.397, 2.626], [3.104, 1.493, 7.715], [7.756, 9.237, 4.023], [2.664, 8.712, 8.41], [3.638, 7.593, 2.938], [9.898, 7.996, 10.939], [1.828, 8.616, 5.025], [4.62, 3.71, 8.034], [9.349, 1.45, 0.782], [8.226, 10.067, 0.294], [6.179, 8.124, 7.852], [1.639, 2.877, 5.583], [9.507, 10.694, 2.632], [7.806, 6.696, 10.501], [6.44, 10.391, 5.86], [1.331, 8.67, 1.976], [7.695, 4.923, 4.284], [8.236, 3.058, 2.387], [5.488, 7.81, 4.835], [11.022, 3.561, 11.007], [10.183, 9.749, 5.458], [2.717, 11.067, 10.075], [3.21, 2.433, 3.12], [5.756, 3.884, 1.091], [5.56, 1.691, 6.2], [9.025, 5.717, 7.989], [8.768, 7.105, 5.594], [10.95, 7.358, 3.848], [5.968, 5.668, 9.277], [1.959, 6.029, 0.304], [3.845, 7.153, 6.574], [1.079, 3.605, 8.094], [9.263, 1.25, 9.542], [8.19, 3.27, 6.443], [1.14, 3.985, 2.593], [0.27, 6.443, 9.174], [2.014, 0.608, 1.215], [10.721, 1.456, 7.012], [1.203, 6.188, 6.854], [6.74, 5.781, 6.972], [7.038, 2.015, 8.465], [7.909, 4.012, 10.668], [4.515, 4.918, 5.835], [5.223, 5.351, 3.282], [4.794, 11.132, 3.956], [4.946, 11.044, 8.334], [1.807, 0.543, 3.851], [2.418, 3.279, 0.226], [2.363, 6.068, 4.272], [5.965, 2.595, 3.796], [3.573, 9.962, 1.699], [5.081, 6.562, 0.565], [0.252, 8.649, 7.429], [6.163, 8.874, 1.666]], "Ta": [[1.438, 2.467, 3.777], [11.021, 5.06, 7.803], [9.13, 6.767, 0.978], [9.398, 8.361, 4.423], [5.202, 1.845, 8.098], [9.079, 1.386, 2.911], [9.366, 2.899, 10.594], [6.394, 5.283, 0.023], [5.394, 8.952, 6.316], [7.749, 9.87, 2.186], [4.468, 8.169, 1.401], [6.345, 0.88, 4.7], [3.093, 10.632, 8.179], [7.585, 6.903, 8.554], [4.72, 5.506, 7.685], [3.427, 0.505, 2.801], [4.248, 6.275, 4.541], [1.972, 7.881, 6.756], [1.784, 9.815, 0.568], [8.351, 5.132, 5.99], [8.801, 1.947, 7.66], [10.56, 10.539, 7.176], [6.644, 4.029, 2.846], [3.273, 1.64, 0.004]], "Ti": [[9.629, 10.971, 10.817], [2.237, 7.075, 10.048], [10.609, 8.244, 9.301], [1.542, 7.59, 3.539], [1.091, 4.49, 0.882], [1.404, 2.068, 7.167]]}}, "run_times": ["melt and quench on the learned potential PET-MAD-S 1.6 (with VASP's single points, to correct its pressure), 6 runs (98 to 102 atoms): 7,292 to 9,038 s each on 4 vCPUs (AMD EPYC).", "r²SCAN+rVV10 relaxation in VASP, 6 runs (98 to 102 atoms): 501 to 6,377 s each on 16 vCPUs (AMD EPYC, Intel Xeon).", "r²SCAN response to a field in VASP, 4 runs (98 to 102 atoms): 1,270 to 2,532 s each on 16 vCPUs (AMD EPYC, Intel Xeon).", "r²SCAN+rVV10 force constants in VASP, 4 runs (98 to 102 atoms): 548 to 680 s each on 16 vCPUs (AMD EPYC, Intel Xeon).", "r²SCAN+rVV10 elastic constants in VASP, 6 runs (98 to 102 atoms): 1,158 to 1,487 s each on 16 vCPUs (AMD EPYC, Intel Xeon).", "HSE06 levels in VASP, 4 runs (98 to 102 atoms): 323 to 544 s each on 16 vCPUs (AMD EPYC).", "r²SCAN optical spectrum in VASP, 4 runs (98 to 102 atoms): 634 to 1,005 s each on 16 vCPUs (AMD EPYC, Intel Xeon).", "r²SCAN response to a field in VASP (again, by damped steps, as the Born charges had missed their sum rule), 2 runs (102 atoms): 4,344 to 5,020 s each on 16 vCPUs (AMD EPYC)."]}